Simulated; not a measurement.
{"property": "migration barrier, by several methods", "host": "In2O3", "host_structure": "bixbyite", "defect": "interstitial Br", "charge": 1, "unpaired_electrons": 0, "definition": "The highest point of the lowest path that was found on which the guest can travel without end in at least one direction, counted from the defect's lowest form (a form is a relaxed local minimum), at a fixed charge and spin. As for diffusion in equilibrium, the path needn't pass through that form, though a guest that starts there has to get out of it first. The guest may take a host atom's site while that atom stays beside it (within 3.3 Å for the lowest form, unless the path has a lower one, and about 4.7 Å on the way, or 0.3 Å more in the larger cell). It leaves out the energy to form the defect, and any trapping at others. That path is r²SCAN's, for travel in all three dimensions. A rough first look in r²SCAN tried the charges +1 and −1. This one was taken as the lowest of those over part of the gap. It needn't be the stable one at a given Fermi level.", "in_every_method": "The structures are r²SCAN's, in fixed supercells on the host's r²SCAN lattice, and the other methods' values are at those. A method shares the doubts of those that it builds on. There is no zero-point, thermal or spin–orbit term, and the two functionals have no added dispersion term. The values are for supercells with no spin polarisation, and a state with opposite moments on two parts of the defect can be lower. A charged cell has a uniform background, and no correction, which would nearly cancel in a barrier.", "check_against_measurements": "The only measured barriers of interstitials in oxides were of H, Li and He in TiO₂, SnO₂ and In₂O₃. The methods agreed far better with each other than with those. The search can miss a lower form or path, which no later method would mend, and a measured barrier can include trapping or be along a harder direction.", "methods": [{"method": "r²SCAN", "program": "dft", "how": "Plane-wave PAW DFT, on the host's r²SCAN lattice, with the supercell fixed and all atoms free. Forms were relaxed from many starts and joined by climbing-image elastic bands, in r²SCAN at 420 eV, in 80 sites with one mean-value k-point. The search then went on from its low forms and hops in 320 sites with one mean-value k-point. In all it took 117 relaxations and 71 bands in r²SCAN. r²SCAN's barrier is from single points on the deciding structures, at 520 eV with 2×2×2 k-points. Those runs were made earlier, and aren't among the times below.", "known_error": "It missed 5 measured barriers in oxides by 0.42 eV on average (at worst 1.16 too low).", "barrier_eV": 1.11}, {"method": "HSE06", "program": "dft", "how": "r²SCAN's value, plus the change from r²SCAN to HSE06 in self-consistent single points, in 80 sites at 520 eV with one mean-value k-point.", "known_error": "It missed 5 measured barriers in oxides by 0.44 eV on average (at worst 1.17 too low).", "barrier_eV": 1.2}, {"method": "RPA+ on r²SCAN's orbitals", "program": "dft", "how": "r²SCAN's value, plus the change from r²SCAN to exact exchange with random-phase correlation and a local short-range correction, evaluated once on r²SCAN's orbitals. That is for the whole cell of 80 sites at 500 eV, without the cores' correlation, at the one k-point (½, ½, 0).", "known_error": "It missed 5 measured barriers in oxides by 0.47 eV on average (at worst 1.16 too low). Another k-point moved its change by up to 0.24 eV in a test with a small gap, and by 0.03 or less in four others.", "barrier_eV": 1.19, "each_run_with_its_scf": ["19.8 minutes on 32 vCPUs, with 20 GiB", "18.9 minutes on 32 vCPUs, with 20 GiB"]}, {"method": "RPA+ on HSE06's orbitals", "program": "dft", "how": "HSE06's value, plus the change from HSE06 to exact exchange with random-phase correlation and a local short-range correction, evaluated once on HSE06's orbitals. That is for the whole cell of 80 sites at 500 eV, without the cores' correlation, at the one k-point (½, ½, 0).", "known_error": "It missed 5 measured barriers in oxides by 0.47 eV on average (at worst 1.16 too low). Other k-points moved its change by up to 0.05 eV in five hops in Si and Ge.", "barrier_eV": 1.18, "each_run_with_its_scf": ["21.9 minutes on 32 vCPUs, with 28 GiB", "23.5 minutes on 32 vCPUs, with 28 GiB"]}, {"method": "CCSD(T) embedded in RPA+", "program": "dft", "how": "The value in RPA+ on HSE06's orbitals, plus the change when coupled cluster with singles, doubles and perturbative triples replaces it for 88 electrons on and around 1 Br, 4 O and 5 In, in the same cell and at the same k-point. It keeps about 8 to 11 virtual natural orbitals for each occupied one, with an MP2 correction for more. The rest of the crystal stays in RPA+.", "known_error": "It missed 5 measured barriers in oxides by 0.46 eV on average (at worst 1.13 too low). A larger region or more virtual orbitals moved it by up to 0.03 eV in five simple closed-shell hops.", "barrier_eV": 1.17, "each_run_with_its_scf_and_rpa": ["63.2 minutes on 60 vCPUs, with 66 GiB", "110.7 minutes on 60 vCPUs, with 67 GiB"]}], "warnings_in_those_runs": {"correlation_precision": "With these settings, the correlated method runs partly below double precision."}, "structures": {"about": "r²SCAN's places in the smaller cell, in Å, of the atoms near the change, at the minimum and then at the saddle, where like atoms are paired by nearness. The saddle needn't lie beside the minimum, so the arrows needn't show a single hop, and an atom's periodic image may be nearer to the guest than the place that is shown. A star marks CCSD(T)'s region.", "unit_cell_ang": [[10.157, 0.0, 0.0], [0.0, 10.157, 0.0], [0.0, 0.0, 10.157]], "supercell_ang": [[0.0, 10.157, 0.0], [10.157, 0.0, 0.0], [0.0, 0.0, -10.157]], "atoms": ["Br* 0.00 0.00 0.00 → -0.78 -0.15 -0.18", "O* 0.24 1.59 2.37 → 0.94 -0.14 0.34", "O* 0.11 0.36 3.18 → 0.31 0.69 2.87", "In* 1.91 1.63 1.09 → 1.77 1.52 1.27", "In* 1.86 -0.82 -1.54 → 1.88 -0.75 -1.44", "In* -1.37 1.84 3.86 → -1.25 1.80 3.84", "O* -2.10 -1.81 0.17 → -2.27 -1.93 0.02", "O* 3.02 0.63 -0.42 → 3.12 0.68 -0.33", "In* -1.14 -0.99 1.95 → -0.98 -0.85 2.18", "In* -0.65 2.01 -1.53 → -0.69 2.06 -1.56", "O 2.61 -2.11 0.08 → 2.63 -2.16 0.11", "O -2.10 0.67 -2.27 → -2.15 0.69 -2.34", "O 0.26 2.88 4.79 → 0.31 2.90 4.77", "O 0.69 2.98 0.00 → 0.63 2.87 0.06", "O 2.71 3.04 2.34 → 2.64 3.01 2.39", "O 0.69 0.60 -2.75 → 0.67 0.64 -2.64", "O -2.09 3.37 2.45 → -2.02 3.30 2.44", "O 0.63 -2.19 2.40 → 0.66 -2.17 2.46", "O -2.55 0.55 2.46 → -2.55 0.56 2.49", "O 3.01 0.23 2.39 → 3.10 0.23 2.47", "O 0.35 -2.21 -2.30 → 0.34 -2.17 -2.26", "In -3.42 -0.78 -1.25 → -3.57 -0.88 -1.37", "In 1.74 -0.88 3.78 → 1.69 -0.77 3.80", "In -0.90 4.27 0.92 → -0.91 4.29 0.91"]}, "run_times": ["r²SCAN single point, in the DFT code, 2 runs (81 atoms): 9 s each on 16 vCPUs (AMD EPYC).", "HSE06 single point, in the DFT code, 2 runs (81 atoms): 41 to 42 s each on 16 vCPUs (AMD EPYC).", "RPA+ single point on r²SCAN's orbitals, in the DFT code, 2 runs (81 atoms): 1,135 to 1,191 s each on 32 vCPUs (AMD EPYC).", "RPA+ single point on HSE06's orbitals, in the DFT code, 2 runs (81 atoms): 1,313 to 1,410 s each on 32 vCPUs (AMD EPYC).", "CCSD(T) within RPA+ single point on HSE06's orbitals, in the DFT code, 2 runs (81 atoms): 3,790 to 6,642 s each on 60 vCPUs (AMD EPYC, Intel Xeon)."]}